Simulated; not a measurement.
{"formula": "La12Fe6Zn", "space_group": "Immm", "property": "altermagnetism and spin splitting", "method": {"name": "r²SCAN", "program": "dft", "known_error": "Its classing of a given order agreed with a second analysis for all 137 antiferromagnets in our tests, so it is as sure as the calculated order and structure."}, "notes": ["The remaining notes are on the crystal's structure and ground state.", "r²SCAN puts the magnetic metals Cr, Fe and Co too low in energy beside many of their compounds, so one that has been made can seem unstable, most of all where that element is among its competing phases.", "r²SCAN can give a metal moments that are too large, or that the real one lacks, and can choose the wrong order."], "caution": "The crystal's structure or ground state is in some doubt; see the notes after the results.", "values": {"is_altermagnet": false, "largest_spin_moment_within_a_sphere_μB": 2.42}, "structure": {"cell": {"a": 10.05, "b": 10.315, "c": 10.36}, "sites": [["La", "8l", 0, 0.3062, 0.3], ["La", "8m", 0.192, 0, 0.2059], ["La", "8n", 0.2095, 0.3071, 0], ["Fe", "4e", 0.3875, 0, 0], ["Fe", "4g", 0, 0.1088, 0], ["Fe", "4j", 0.5, 0, 0.393], ["Zn", "2c", 0.5, 0.5, 0]], "relaxed_in": "r²SCAN", "starting_structure": "a guess, made by putting other elements into a known structure and scaling its cell"}, "ground_state": {"method": "r²SCAN", "program": "dft", "energy_above_hull_meV_per_atom": 169, "magnetic_order": "antiferromagnetic"}, "notes_on_the_results": {"notes": ["In the calculated order, spins are parallel out to 4.18 Å, and opposed in all of the Fe1–Fe3 pairs at 4.23 Å. An element's sites are numbered as they come in the structure. The real crystal's pattern can be another.", "It isn't an altermagnet, since a translation takes one spin's atoms to the other's, which makes the two spins' bands the same at every k-point. None of the orders that were searched is one.", "The remaining notes are on the crystal's structure and ground state.", "The crystal's relaxation began in space group Im-3 with 19 atoms in the primitive cell, and didn't keep that symmetry.", "A non-collinear magnetic order, of which none was calculated, is likely to be lower."]}}